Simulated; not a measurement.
{"formula": "CoAlIrO6", "space_group": "P-31c", "property": "magnetic moments under pressure", "method": {"name": "r²SCAN+U (U = 2.3 eV on Co), from cells of slightly less and more volume with the shape and atoms relaxed, at 0 K", "program": "dft", "known_error": "In our tests of r²SCAN on three strongly magnetic metals, the net moment's fall with pressure was within 12% of the measured one in two of them, but three times too small in YFe₂, and in 29 crystals whose d ln m/d ln V was 1 or more, another meta-GGA found no magnetic order in half, and typically differed by a factor of two in the rest."}, "notes": ["The values leave out spin–orbit coupling.", "The remaining notes are on the crystal's structure and ground state.", "A non-collinear magnetic order, of which none was calculated, may be lower.", "The magnetic orders were compared without spin–orbit coupling, which is strong on Ir, and can change which is lowest.", "r²SCAN+U can choose the wrong magnetic order, or give one to a crystal that really has none."], "caution": "Some of these results are doubtful; see the notes after them.", "values": {"log_moment_slope_with_log_volume": 0.12, "hydrostatic_bulk_modulus_GPa": 148}, "structure": {"cell": {"a": 4.917, "c": 8.583}, "sites": [["Co", "2b", 0, 0, 0], ["Al", "2c", "1/3", "2/3", 0.25], ["Ir", "2d", "2/3", "1/3", 0.25], ["O", "12i", 0.0042, 0.3519, 0.1318]], "relaxed_in": "r²SCAN+U (U = 2.3 eV on Co)", "starting_structure": "a calculated one from the Alexandria database"}, "ground_state": {"method": "r²SCAN+U", "program": "dft", "energy_above_hull_meV_per_atom": 122, "magnetic_order": "antiferromagnetic"}, "notes_on_the_results": {"notes": ["With 2% less and more volume (steps of 0.02 in ln V), and the shape and atoms relaxed, in the same magnetic order, the pressure changes by +3.13 and −2.79 GPa, which is a bulk modulus of 148 GPa. Each 1% of volume changes a by 0.21% and c by 0.58%.", "The integral of the spin density's size, which is 0.49 μB per atom, changes by −0.29% when squeezed and by +0.18% when stretched, so d ln m/d ln V is 0.12.", "Its elastic constants give a hydrostatic bulk modulus of 139 GPa instead, so the modulus and any slopes are rough.", "The remaining notes are on the crystal's structure and ground state.", "In its magnetic order, a distortion strains the crystal by up to 0.5% and shifts atoms by up to 0.01 Å, which is averaged out in the structure that is given.", "The crystal comes out as a metal with its U, which suits insulators: a U favours moments, and an order of charges or orbitals that would open a gap can be missed.", "Spin–orbit coupling takes the ground state's density of states at the Fermi level from 0.14 to 0.19 per eV per atom."]}, "run_times": {"this_property": ["r²SCAN+U relaxation in a fixed cell, 7 runs (36 atoms, 224 k-points, spin-polarised): from 56 s (2 steps) to 8.8 min (6 steps) on 16 vCPUs, summing to 21 min."]}}